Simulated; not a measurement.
{"formula": "Cs2PdCl4", "space_group": "P4/mmm", "property": "band gap", "method": {"name": "HSE06, without phonons or spin–orbit coupling, but for the values that name the coupling", "program": "dft", "known_error": "We have no test on such crystals, and in our tests on nine compounds of Pd, Pt or Ir without moments, none an oxide, fluoride or chloride, HSE06 missed the measured gap by 0.3 eV on average, either way."}, "notes": ["If this gap lies between the filled and the empty d levels of Pd, excitations within that shell can absorb light far below it."], "structure": {"cell": {"a": 7.395, "c": 4.604}, "sites": [["Cs", "2e", 0, 0.5, 0.5], ["Pd", "1a", 0, 0, 0], ["Cl", "4j", 0.2218, 0.2218, 0]], "relaxed_in": "r²SCAN+rVV10", "starting_structure": "a measured one from the Crystallography Open Database"}, "values": {"band_gap_eV": 3.36, "gap_type": "direct", "valence_top_at": "M", "conduction_bottom_at": "M", "least_direct_gap_eV": 3.36, "band_gap_with_spin_orbit_eV": 3.26}, "ground_state": {"method": "r²SCAN+rVV10", "program": "dft", "energy_above_hull_meV_per_atom": 8, "band_gap_eV": 1.97, "magnetic_order": "none"}, "notes_on_the_results": {"notes": ["The gap with spin–orbit coupling is HSE06's, less the 0.10 eV that the coupling takes from the gap in r²SCAN on this structure.", "The remaining notes are on the crystal's structure and ground state.", "The crystal's relaxation began in space group Cmcm with 14 atoms in the primitive cell, and ended within 0.03 Å of the higher symmetry of space group P4/mmm."]}, "run_times": {"this_property": ["HSE06 single point with band energies (7 atoms, 45 k-points, bands at 5 k-points): 16 s on 16 vCPUs (AMD EPYC).", "r²SCAN single point, 2 runs (7 atoms): 6 s (45 k-points) and 9 s (144 k-points) on 4 vCPUs (AMD EPYC).", "r²SCAN single point with band energies, 2 runs (7 atoms, 45 k-points): 6 s (bands at 3 k-points) and 9 s (bands at 33 k-points) on 4 vCPUs (AMD EPYC).", "r²SCAN+SOC single point with band energies (7 atoms, 45 k-points, with a search for the band edges over many further k-points): 8 s on 16 vCPUs (AMD EPYC).", "Together these used 8.4 vCPU-minutes.", "Of these, the runs added for a study of the band edges with spin–orbit coupling (methods run: r²SCAN, r²SCAN+SOC) used 4.1 vCPU-minutes.", "A calculation may also rest on runs that weren't added for it."]}}